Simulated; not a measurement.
{"material": "amorphous Ga₀.₉Si₀.₁O₁.₅₅ on GaN", "family": "amorphous insulators on GaN and silicon carbide", "design": {"channel": "GaN", "host": "Ga", "guest": "Si", "share": 0.1, "nitrogen": 0}, "what": "one periodic stack of amorphous Ga₀.₉Si₀.₁O₁.₅₅ and GaN(0001), with two interfaces", "formula": "Ga166H18N120O88Si5", "method": "Quenched from the melt with the learned potential PET-MAD, and partly relaxed in r²SCAN with the channel's inner planes held. The barriers use this stack's line-up, HSE06 edges for the channel, and dielectric-dependent PBE0 edges for the vibrating glass. The channel is two mirrored halves, whose backs are capped with hydrogen and face each other across a gap.", "check_against_measurements": {"summary": "Barriers for holes were compared with 18 photoemission values from three groups, mostly of simple oxides on GaN. A change of insulator within one group's values was 0.63 eV off, against 1.03 eV for predicting no change, but among the metal oxides alone it was hardly better than predicting no change. Barriers for electrons failed the same check (1.6 eV off, no better than no change), and oxynitrides, the interface's own dipole and the other properties are unchecked.", "properties": {"barrier for holes": {"bar": "missed, with an error in a change of 0.63 eV, where 0.5 was allowed and predicting no change gives 1.03", "least_change_taken_as_resolved": "0.65 eV"}}, "failed": {"barrier for electrons": "an error in a change of 1.63 eV, against a bar of 0.50 and 1.60 for predicting no change"}}, "known_limit": "Against 12 measured cases on GaN and SiC, ten of this method's conduction edges were within about 0.8 eV, as often high as low. MgO's was about 3 eV too low, and that of an oxide of Al and Ti 1.5 eV too high. So a change in the barrier for electrons between insulators was no better than predicting none.", "caveats": ["By our own rule, a cell is partly crystallised if its cations' strongest Bragg peak is over half a perfect crystal's. Glassy ones have 0.15 to 0.4 of it, and some lie between.", "The hybrid's gaps of these glasses can miss those of real films by about 2 eV either way. Silica's is 9.9 eV against a measured 8.9 (Afanas'ev and Stesmans, 2000), and MgO's barriers on GaN are 2.3 eV for holes and 0.1 for electrons, against a measured 1.2 and 2.8 (Supardan and colleagues, 2019)."], "against_photoemission": "This very pair wasn't compared. In the check's Ga₂O₃ on GaN, the insulator's conduction edge over the channel's valence edge is 0.38 eV below one group's measured value, and the barrier for holes is within 0.1 eV of one group's measured value. This design may miss by another amount.", "quench_ps": 13.8, "partly_crystallised": false, "strongest_bragg_peak_of_the_cations": 0.21, "barriers_ev": {"electrons": 0.843, "holes": 1.167}, "r2scan_gap_at_one_k_point_ev": 1.899, "largest_force_left_ev_angstrom": 0.125, "structure_from_learned_potential": {"lattice_angstrom": [[9.567, 5.524, 0.0], [-9.567, 5.524, 0.0], [0.0, 0.0, 48.145]], "sites_fractional": [["Ga", 0.9969, 0.4969, 0.583], ["Ga", 0.1698, 0.8365, 0.5826], ["Ga", 0.0035, 0.0051, 0.5786], ["Ga", 0.1666, 0.3371, 0.5803], ["Ga", 0.335, 0.6696, 0.5838], ["Ga", 0.3328, 0.1683, 0.5834], ["Ga", 0.5011, 0.5068, 0.5853], ["Ga", 0.671, 0.8361, 0.5807], ["Ga", 0.5038, 0.0053, 0.5846], ["Ga", 0.6677, 0.341, 0.5837], ["Ga", 0.8387, 0.6695, 0.5802], ["Ga", 0.8318, 0.1658, 0.5822], ["N", 0.1651, 0.6657, 0.5708], ["N", 0.337, 0.0029, 0.5698], ["N", 0.1709, 0.1721, 0.5681], ["N", 0.3354, 0.5046, 0.5691], ["N", 0.5018, 0.8378, 0.5701], ["N", 0.499, 0.338, 0.571], ["N", 0.6691, 0.6668, 0.5695], ["N", 0.8346, 0.0029, 0.5678], ["N", 0.6671, 0.1723, 0.5705], ["N", 0.8354, 0.5013, 0.5683], ["N", 0.0044, 0.8368, 0.5682], ["N", 0.997, 0.3331, 0.5689], ["Ga", 0.1665, 0.6662, 0.5295], ["Ga", 0.3343, 0.0007, 0.5293], ["Ga", 0.1683, 0.1679, 0.5281], ["Ga", 0.3345, 0.5012, 0.529], ["Ga", 0.4995, 0.8341, 0.5293], ["Ga", 0.4999, 0.3344, 0.5299], ["Ga", 0.6661, 0.6657, 0.5288], ["Ga", 0.8331, 0.0006, 0.5278], ["Ga", 0.6662, 0.1674, 0.5295], ["Ga", 0.8335, 0.4993, 0.5284], ["Ga", 0.0009, 0.8333, 0.528], ["Ga", 0.9993, 0.3333, 0.5286], ["N", 0.0, 0.5, 0.5155], ["N", 0.1667, 0.8333, 0.5155], ["N", 0.0, 0.0, 0.5155], ["N", 0.1667, 0.3333, 0.5155], ["N", 0.3333, 0.6667, 0.5155], ["N", 0.3333, 0.1667, 0.5155], ["N", 0.5, 0.5, 0.5155], ["N", 0.6667, 0.8333, 0.5155], ["N", 0.5, 0.0, 0.5155], ["N", 0.6667, 0.3333, 0.5155], ["N", 0.8333, 0.6667, 0.5155], ["N", 0.8333, 0.1667, 0.5155], ["Ga", 0.0, 0.5, 0.4749], ["Ga", 0.1667, 0.8333, 0.4749], ["Ga", 0.0, 0.0, 0.4749], ["Ga", 0.1667, 0.3333, 0.4749], ["Ga", 0.3333, 0.6667, 0.4749], ["Ga", 0.3333, 0.1667, 0.4749], ["Ga", 0.5, 0.5, 0.4749], ["Ga", 0.6667, 0.8333, 0.4749], ["Ga", 0.5, 0.0, 0.4749], ["Ga", 0.6667, 0.3333, 0.4749], ["Ga", 0.8333, 0.6667, 0.4749], ["Ga", 0.8333, 0.1667, 0.4749], ["N", 0.1667, 0.6667, 0.4616], ["N", 0.3333, 1.0, 0.4616], ["N", 0.1667, 0.1667, 0.4616], ["N", 0.3333, 0.5, 0.4616], ["N", 0.5, 0.8333, 0.4616], ["N", 0.5, 0.3333, 0.4616], ["N", 0.6667, 0.6667, 0.4616], ["N", 0.8333, 1.0, 0.4616], ["N", 0.6667, 0.1667, 0.4616], ["N", 0.8333, 0.5, 0.4616], ["N", 0.0, 0.8333, 0.4616], ["N", 1.0, 0.3333, 0.4616], ["Ga", 0.1667, 0.6667, 0.4209], ["Ga", 0.3333, 1.0, 0.4209], ["Ga", 0.1667, 0.1667, 0.4209], ["Ga", 0.3333, 0.5, 0.4209], ["Ga", 0.5, 0.8333, 0.4209], ["Ga", 0.5, 0.3333, 0.4209], ["Ga", 0.6667, 0.6667, 0.4209], ["Ga", 0.8333, 1.0, 0.4209], ["Ga", 0.6667, 0.1667, 0.4209], ["Ga", 0.8333, 0.5, 0.4209], ["Ga", 0.0, 0.8333, 0.4209], ["Ga", 1.0, 0.3333, 0.4209], ["N", 0.0, 0.5, 0.4076], ["N", 0.1667, 0.8333, 0.4076], ["N", 0.0, 0.0, 0.4076], ["N", 0.1667, 0.3333, 0.4076], ["N", 0.3333, 0.6667, 0.4076], ["N", 0.3333, 0.1667, 0.4076], ["N", 0.5, 0.5, 0.4076], ["N", 0.6667, 0.8333, 0.4076], ["N", 0.5, 0.0, 0.4076], ["N", 0.6667, 0.3333, 0.4076], ["N", 0.8333, 0.6667, 0.4076], ["N", 0.8333, 0.1667, 0.4076], ["Ga", 0.0, 0.5, 0.367], ["Ga", 0.1667, 0.8333, 0.367], ["Ga", 0.0, 0.0, 0.367], ["Ga", 0.1667, 0.3333, 0.367], ["Ga", 0.3333, 0.6667, 0.367], ["Ga", 0.3333, 0.1667, 0.367], ["Ga", 0.5, 0.5, 0.367], ["Ga", 0.6667, 0.8333, 0.367], ["Ga", 0.5, 0.0, 0.367], ["Ga", 0.6667, 0.3333, 0.367], ["Ga", 0.8333, 0.6667, 0.367], ["Ga", 0.8333, 0.1667, 0.367], ["N", 0.1667, 0.6667, 0.3537], ["N", 0.3333, 1.0, 0.3537], ["N", 0.1667, 0.1667, 0.3537], ["N", 0.3333, 0.5, 0.3537], ["N", 0.5, 0.8333, 0.3537], ["N", 0.5, 0.3333, 0.3537], ["N", 0.6667, 0.6667, 0.3537], ["N", 0.8333, 1.0, 0.3537], ["N", 0.6667, 0.1667, 0.3537], ["N", 0.8333, 0.5, 0.3537], ["N", 0.0, 0.8333, 0.3537], ["N", 1.0, 0.3333, 0.3537], ["H", 0.3333, 1.0, 0.3325], ["H", 0.1667, 0.1667, 0.3325], ["H", 0.3333, 0.5, 0.3325], ["H", 0.5, 0.8333, 0.3325], ["H", 0.6667, 0.6667, 0.3325], ["H", 0.6667, 0.1667, 0.3325], ["H", 0.8333, 0.5, 0.3325], ["H", 0.0, 0.8333, 0.3325], ["H", 1.0, 0.3333, 0.3325], ["Ga", 0.9959, 0.4966, 0.0008], ["Ga", 0.1646, 0.8334, 0.9993], ["Ga", 0.9988, 0.9967, 0.9995], ["Ga", 0.1661, 0.3332, 0.0013], ["Ga", 0.3352, 0.667, 0.0006], ["Ga", 0.3331, 0.1636, 0.0013], ["Ga", 0.4997, 0.4956, 0.0001], ["Ga", 0.6668, 0.8341, 0.0011], ["Ga", 0.4975, 0.998, 0.0017], ["Ga", 0.6649, 0.3325, 0.9989], ["Ga", 0.8345, 0.6647, 0.997], ["Ga", 0.8339, 0.1627, 0.0009], ["N", 0.1657, 0.665, 0.0121], ["N", 0.3315, 0.9981, 0.0145], ["N", 0.1679, 0.1665, 0.0129], ["N", 0.3349, 0.4999, 0.0135], ["N", 0.4989, 0.8328, 0.0142], ["N", 0.4997, 0.3305, 0.0135], ["N", 0.6661, 0.6644, 0.0119], ["N", 0.8331, 0.9979, 0.0146], ["N", 0.6661, 0.1662, 0.0122], ["N", 0.8297, 0.497, 0.0133], ["N", 0.9982, 0.8292, 0.013], ["N", 0.9992, 0.3318, 0.0141], ["Ga", 0.1666, 0.6668, 0.0534], ["Ga", 0.3327, 0.9994, 0.0544], ["Ga", 0.1664, 0.1662, 0.0538], ["Ga", 0.3339, 0.5002, 0.054], ["Ga", 0.5002, 0.8332, 0.0544], ["Ga", 0.5004, 0.3331, 0.054], ["Ga", 0.6675, 0.6664, 0.0532], ["Ga", 0.8338, 0.9999, 0.0543], ["Ga", 0.6671, 0.1673, 0.0536], ["Ga", 0.8326, 0.5, 0.0535], ["Ga", 0.9993, 0.8323, 0.0533], ["Ga", 0.9998, 0.3332, 0.0543], ["N", 0.0, 0.5, 0.0672], ["N", 0.1667, 0.8333, 0.0672], ["N", 0.0, 0.0, 0.0672], ["N", 0.1667, 0.3333, 0.0672], ["N", 0.3333, 0.6667, 0.0672], ["N", 0.3333, 0.1667, 0.0672], ["N", 0.5, 0.5, 0.0672], ["N", 0.6667, 0.8333, 0.0672], ["N", 0.5, 0.0, 0.0672], ["N", 0.6667, 0.3333, 0.0672], ["N", 0.8333, 0.6667, 0.0672], ["N", 0.8333, 0.1667, 0.0672], ["Ga", 0.0, 0.5, 0.1079], ["Ga", 0.1667, 0.8333, 0.1079], ["Ga", 0.0, 0.0, 0.1079], ["Ga", 0.1667, 0.3333, 0.1079], ["Ga", 0.3333, 0.6667, 0.1079], ["Ga", 0.3333, 0.1667, 0.1079], ["Ga", 0.5, 0.5, 0.1079], ["Ga", 0.6667, 0.8333, 0.1079], ["Ga", 0.5, 0.0, 0.1079], ["Ga", 0.6667, 0.3333, 0.1079], ["Ga", 0.8333, 0.6667, 0.1079], ["Ga", 0.8333, 0.1667, 0.1079], ["N", 0.1667, 0.6667, 0.1212], ["N", 0.3333, 1.0, 0.1212], ["N", 0.1667, 0.1667, 0.1212], ["N", 0.3333, 0.5, 0.1212], ["N", 0.5, 0.8333, 0.1212], ["N", 0.5, 0.3333, 0.1212], ["N", 0.6667, 0.6667, 0.1212], ["N", 0.8333, 1.0, 0.1212], ["N", 0.6667, 0.1667, 0.1212], ["N", 0.8333, 0.5, 0.1212], ["N", 0.0, 0.8333, 0.1212], ["N", 1.0, 0.3333, 0.1212], ["Ga", 0.1667, 0.6667, 0.1618], ["Ga", 0.3333, 1.0, 0.1618], ["Ga", 0.1667, 0.1667, 0.1618], ["Ga", 0.3333, 0.5, 0.1618], ["Ga", 0.5, 0.8333, 0.1618], ["Ga", 0.5, 0.3333, 0.1618], ["Ga", 0.6667, 0.6667, 0.1618], ["Ga", 0.8333, 1.0, 0.1618], ["Ga", 0.6667, 0.1667, 0.1618], ["Ga", 0.8333, 0.5, 0.1618], ["Ga", 0.0, 0.8333, 0.1618], ["Ga", 1.0, 0.3333, 0.1618], ["N", 0.0, 0.5, 0.1751], ["N", 0.1667, 0.8333, 0.1751], ["N", 0.0, 0.0, 0.1751], ["N", 0.1667, 0.3333, 0.1751], ["N", 0.3333, 0.6667, 0.1751], ["N", 0.3333, 0.1667, 0.1751], ["N", 0.5, 0.5, 0.1751], ["N", 0.6667, 0.8333, 0.1751], ["N", 0.5, 0.0, 0.1751], ["N", 0.6667, 0.3333, 0.1751], ["N", 0.8333, 0.6667, 0.1751], ["N", 0.8333, 0.1667, 0.1751], ["Ga", 0.0, 0.5, 0.2158], ["Ga", 0.1667, 0.8333, 0.2158], ["Ga", 0.0, 0.0, 0.2158], ["Ga", 0.1667, 0.3333, 0.2158], ["Ga", 0.3333, 0.6667, 0.2158], ["Ga", 0.3333, 0.1667, 0.2158], ["Ga", 0.5, 0.5, 0.2158], ["Ga", 0.6667, 0.8333, 0.2158], ["Ga", 0.5, 0.0, 0.2158], ["Ga", 0.6667, 0.3333, 0.2158], ["Ga", 0.8333, 0.6667, 0.2158], ["Ga", 0.8333, 0.1667, 0.2158], ["N", 0.1667, 0.6667, 0.2291], ["N", 0.3333, 1.0, 0.2291], ["N", 0.1667, 0.1667, 0.2291], ["N", 0.3333, 0.5, 0.2291], ["N", 0.5, 0.8333, 0.2291], ["N", 0.5, 0.3333, 0.2291], ["N", 0.6667, 0.6667, 0.2291], ["N", 0.8333, 1.0, 0.2291], ["N", 0.6667, 0.1667, 0.2291], ["N", 0.8333, 0.5, 0.2291], ["N", 0.0, 0.8333, 0.2291], ["N", 1.0, 0.3333, 0.2291], ["H", 0.3333, 1.0, 0.2503], ["H", 0.1667, 0.1667, 0.2503], ["H", 0.3333, 0.5, 0.2503], ["H", 0.5, 0.8333, 0.2503], ["H", 0.6667, 0.6667, 0.2503], ["H", 0.6667, 0.1667, 0.2503], ["H", 0.8333, 0.5, 0.2503], ["H", 0.0, 0.8333, 0.2503], ["H", 1.0, 0.3333, 0.2503], ["O", 0.6196, 0.6975, 0.7711], ["Ga", 0.4674, 0.6968, 0.8573], ["O", 0.1913, 0.9725, 0.7228], ["O", 0.3499, 0.0109, 0.917], ["O", 0.1666, 0.3674, 0.9631], ["O", 0.8546, 0.5494, 0.6651], ["O", 0.3543, 0.507, 0.9111], ["Ga", 0.0112, 0.8502, 0.6365], ["O", 0.7776, 0.0873, 0.7552], ["O", 0.4749, 0.085, 0.8549], ["Ga", 0.9954, 0.3259, 0.9479], ["Ga", 0.8451, 0.9922, 0.9465], ["Ga", 0.3341, 0.5004, 0.9469], ["O", 0.2731, 0.4474, 0.7859], ["O", 0.9059, 0.4967, 0.7158], ["O", 0.8257, 0.1444, 0.6206], ["Ga", 0.6079, 0.0721, 0.6567], ["O", 0.9583, 0.6055, 0.8189], ["O", 0.5134, 0.8759, 0.9098], ["O", 0.0151, 0.2242, 0.7887], ["Ga", 0.9229, 0.1012, 0.732], ["Ga", 0.1622, 0.1607, 0.6417], ["Ga", 0.8446, 0.9926, 0.6387], ["Ga", 0.7946, 0.5965, 0.6966], ["O", 0.0047, 0.0035, 0.6169], ["O", 0.6506, 0.6491, 0.6845], ["O", 0.2568, 0.87, 0.8095], ["Ga", 0.3956, 0.1158, 0.8865], ["O", 0.9788, 0.2751, 0.7152], ["Ga", 0.6031, 0.2181, 0.8305], ["O", 0.3088, 0.1498, 0.6215], ["O", 0.2563, 0.8071, 0.677], ["O", 0.689, 0.3962, 0.6204], ["O", 0.3438, 0.6693, 0.6221], ["O", 0.4954, 0.0193, 0.6232], ["O", 0.965, 0.4646, 0.9627], ["Ga", 0.2993, 0.0383, 0.8286], ["Ga", 0.1453, 0.448, 0.8579], ["Ga", 0.3331, 0.9634, 0.7025], ["O", 0.8187, 0.4308, 0.9095], ["Ga", 0.6691, 0.8212, 0.6948], ["Ga", 0.3099, 0.4684, 0.639], ["Ga", 0.7778, 0.7836, 0.7904], ["O", 0.5175, 0.5486, 0.8623], ["O", 0.7316, 0.1784, 0.8869], ["O", 0.0367, 0.4532, 0.7687], ["Si", 0.8655, 0.329, 0.8943], ["Ga", 0.2659, 0.1861, 0.727], ["O", 0.4667, 0.9756, 0.9628], ["Ga", 0.8008, 0.1135, 0.7939], ["Ga", 0.0309, 0.8491, 0.7444], ["O", 0.3654, 0.7158, 0.7714], ["Ga", 0.1429, 0.3126, 0.6915], ["O", 0.9962, 0.0127, 0.7543], ["O", 0.6519, 0.3439, 0.9595], ["O", 0.104, 0.4417, 0.669], ["O", 0.9939, 0.1572, 0.6582], ["O", 0.5807, 0.3425, 0.7612], ["Ga", 0.3857, 0.7427, 0.7347], ["Ga", 0.1015, 0.1164, 0.7839], ["Ga", 0.3229, 0.0022, 0.6412], ["O", 0.1027, 0.1361, 0.7071], ["O", 0.6719, 0.2252, 0.7261], ["O", 0.6344, 0.8671, 0.8626], ["O", 0.8023, 0.9564, 0.8059], ["O", 0.991, 0.3246, 0.9111], ["Ga", 0.4429, 0.3142, 0.7852], ["O", 0.8331, 0.6421, 0.9599], ["Ga", 0.0575, 0.5629, 0.7392], ["O", 0.078, 0.4324, 0.8212], ["O", 0.3727, 0.6714, 0.9622], ["O", 0.4479, 0.0673, 0.6719], ["Ga", 0.2277, 0.6319, 0.679], ["O", 0.7729, 0.239, 0.8162], ["Ga", 0.6001, 0.0607, 0.7494], ["O", 0.5158, 0.7139, 0.7177], ["O", 0.452, 0.9334, 0.7276], ["Ga", 0.5073, 0.8405, 0.9452], ["Ga", 0.8952, 0.4303, 0.8298], ["Ga", 0.1169, 0.1277, 0.8534], ["O", 0.7556, 0.7226, 0.8286], ["O", 0.3892, 0.6059, 0.6694], ["O", 0.2858, 0.6169, 0.8659], ["O", 0.6875, 0.8432, 0.6188], ["O", 0.3623, 0.1488, 0.9621], ["O", 0.1031, 0.7305, 0.7569], ["Ga", 0.0681, 0.734, 0.7952], ["Ga", 0.413, 0.8474, 0.799], ["O", 0.4891, 0.5433, 0.6227], ["Ga", 0.3812, 0.4104, 0.885], ["O", 0.5615, 0.0179, 0.787], ["O", 0.5021, 0.472, 0.8065], ["O", 0.7808, 0.2339, 0.6684], ["O", 0.4437, 0.2945, 0.904], ["Ga", 0.682, 0.9926, 0.8937], ["O", 0.4619, 0.7315, 0.8191], ["O", 0.1944, 0.8677, 0.962], ["O", 0.8555, 0.1619, 0.9628], ["O", 0.2392, 0.0664, 0.8643], ["O", 0.219, 0.6128, 0.7182], ["O", 0.9267, 0.7734, 0.7116], ["O", 0.8788, 0.862, 0.6597], ["O", 0.9516, 0.4608, 0.6224], ["O", 0.9561, 0.4074, 0.8655], ["O", 0.6321, 0.4434, 0.7097], ["Ga", 0.8414, 0.3157, 0.704], ["O", 0.4272, 0.187, 0.7185], ["O", 0.9356, 0.0445, 0.8585], ["O", 0.1519, 0.0775, 0.8172], ["O", 0.6999, 0.408, 0.8398], ["O", 0.1708, 0.8533, 0.6212], ["O", 0.2731, 0.3195, 0.6631], ["O", 0.9513, 0.8036, 0.7814], ["O", 0.6674, 0.8677, 0.9635], ["Ga", 0.4513, 0.6075, 0.7899], ["Si", 0.1121, 0.4003, 0.7899], ["Ga", 0.6334, 0.5326, 0.8352], ["O", 0.9917, 0.9957, 0.9627], ["Ga", 0.9977, 0.9491, 0.6911], ["Ga", 0.4703, 0.5383, 0.6999], ["Ga", 0.7901, 0.8969, 0.8431], ["O", 0.1476, 0.996, 0.6625], ["O", 0.8344, 0.9626, 0.706], ["Ga", 0.9563, 0.3011, 0.644], ["Ga", 0.8285, 0.4928, 0.9445], ["O", 0.2111, 0.318, 0.8637], ["O", 0.1524, 0.3372, 0.6184], ["Si", 0.5797, 0.3082, 0.729], ["Si", 0.3345, 0.9935, 0.9495], ["O", 0.459, 0.4483, 0.9619], ["O", 0.4468, 0.1874, 0.8098], ["O", 0.2745, 0.209, 0.7658], ["O", 0.6199, 0.9039, 0.6645], ["Ga", 0.4883, 0.3172, 0.9427], ["O", 0.8222, 0.9857, 0.9108], ["Ga", 0.5212, 0.7329, 0.6389], ["O", 0.8875, 0.6693, 0.6179], ["O", 0.3151, 0.3886, 0.7154], ["Si", 0.8372, 0.5127, 0.6331]]}, "structure_after_r2scan": {"lattice_angstrom": [[9.567, 5.524, 0.0], [-9.567, 5.524, 0.0], [0.0, 0.0, 48.145]], "sites_fractional": [["Ga", 0.9958, 0.4974, 0.5834], ["Ga", 0.1682, 0.8354, 0.5834], ["Ga", 0.0021, 0.0038, 0.5795], ["Ga", 0.1627, 0.3375, 0.5803], ["Ga", 0.3332, 0.6689, 0.5835], ["Ga", 0.3317, 0.1657, 0.5845], ["Ga", 0.4978, 0.5039, 0.5847], ["Ga", 0.6707, 0.8356, 0.5805], ["Ga", 0.5025, 0.0038, 0.5845], ["Ga", 0.667, 0.3406, 0.584], ["Ga", 0.8371, 0.669, 0.581], ["Ga", 0.8294, 0.1646, 0.5819], ["N", 0.164, 0.6655, 0.5708], ["N", 0.3351, 0.001, 0.5701], ["N", 0.1697, 0.1723, 0.5691], ["N", 0.3331, 0.5034, 0.5689], ["N", 0.5013, 0.8366, 0.57], ["N", 0.4973, 0.3357, 0.5712], ["N", 0.6676, 0.6653, 0.5696], ["N", 0.8342, 0.0023, 0.5679], ["N", 0.6652, 0.1716, 0.5704], ["N", 0.8343, 0.5018, 0.5686], ["N", 0.003, 0.8358, 0.5686], ["N", 0.9933, 0.3328, 0.5685], ["Ga", 0.1661, 0.6662, 0.5296], ["Ga", 0.3339, 0.0004, 0.5295], ["Ga", 0.1683, 0.168, 0.5287], ["Ga", 0.3341, 0.5011, 0.5289], ["Ga", 0.4995, 0.8341, 0.5292], ["Ga", 0.4995, 0.3338, 0.53], ["Ga", 0.6663, 0.6655, 0.5289], ["Ga", 0.8333, 0.0006, 0.5279], ["Ga", 0.6659, 0.1674, 0.5295], ["Ga", 0.8335, 0.4996, 0.5287], ["Ga", 0.0008, 0.8332, 0.5284], ["Ga", 0.9987, 0.3335, 0.5284], ["N", 0.0, 0.5, 0.5155], ["N", 0.1667, 0.8333, 0.5155], ["N", 0.0, 0.0, 0.5155], ["N", 0.1667, 0.3333, 0.5155], ["N", 0.3333, 0.6667, 0.5155], ["N", 0.3333, 0.1667, 0.5155], ["N", 0.5, 0.5, 0.5155], ["N", 0.6667, 0.8333, 0.5155], ["N", 0.5, 0.0, 0.5155], ["N", 0.6667, 0.3333, 0.5155], ["N", 0.8333, 0.6667, 0.5155], ["N", 0.8333, 0.1667, 0.5155], ["Ga", 0.0, 0.5, 0.4749], ["Ga", 0.1667, 0.8333, 0.4749], ["Ga", 0.0, 0.0, 0.4749], ["Ga", 0.1667, 0.3333, 0.4749], ["Ga", 0.3333, 0.6667, 0.4749], ["Ga", 0.3333, 0.1667, 0.4749], ["Ga", 0.5, 0.5, 0.4749], ["Ga", 0.6667, 0.8333, 0.4749], ["Ga", 0.5, 0.0, 0.4749], ["Ga", 0.6667, 0.3333, 0.4749], ["Ga", 0.8333, 0.6667, 0.4749], ["Ga", 0.8333, 0.1667, 0.4749], ["N", 0.1667, 0.6667, 0.4616], ["N", 0.3333, 1.0, 0.4616], ["N", 0.1667, 0.1667, 0.4616], ["N", 0.3333, 0.5, 0.4616], ["N", 0.5, 0.8333, 0.4616], ["N", 0.5, 0.3333, 0.4616], ["N", 0.6667, 0.6667, 0.4616], ["N", 0.8333, 1.0, 0.4616], ["N", 0.6667, 0.1667, 0.4616], ["N", 0.8333, 0.5, 0.4616], ["N", 0.0, 0.8333, 0.4616], ["N", 1.0, 0.3333, 0.4616], ["Ga", 0.1667, 0.6667, 0.4209], ["Ga", 0.3333, 1.0, 0.4209], ["Ga", 0.1667, 0.1667, 0.4209], ["Ga", 0.3333, 0.5, 0.4209], ["Ga", 0.5, 0.8333, 0.4209], ["Ga", 0.5, 0.3333, 0.4209], ["Ga", 0.6667, 0.6667, 0.4209], ["Ga", 0.8333, 1.0, 0.4209], ["Ga", 0.6667, 0.1667, 0.4209], ["Ga", 0.8333, 0.5, 0.4209], ["Ga", 0.0, 0.8333, 0.4209], ["Ga", 1.0, 0.3333, 0.4209], ["N", 0.0, 0.5, 0.4076], ["N", 0.1667, 0.8333, 0.4076], ["N", 0.0, 0.0, 0.4076], ["N", 0.1667, 0.3333, 0.4076], ["N", 0.3333, 0.6667, 0.4076], ["N", 0.3333, 0.1667, 0.4076], ["N", 0.5, 0.5, 0.4076], ["N", 0.6667, 0.8333, 0.4076], ["N", 0.5, 0.0, 0.4076], ["N", 0.6667, 0.3333, 0.4076], ["N", 0.8333, 0.6667, 0.4076], ["N", 0.8333, 0.1667, 0.4076], ["Ga", 0.0, 0.5, 0.367], ["Ga", 0.1667, 0.8333, 0.367], ["Ga", 0.0, 0.0, 0.367], ["Ga", 0.1667, 0.3333, 0.367], ["Ga", 0.3333, 0.6667, 0.367], ["Ga", 0.3333, 0.1667, 0.367], ["Ga", 0.5, 0.5, 0.367], ["Ga", 0.6667, 0.8333, 0.367], ["Ga", 0.5, 0.0, 0.367], ["Ga", 0.6667, 0.3333, 0.367], ["Ga", 0.8333, 0.6667, 0.367], ["Ga", 0.8333, 0.1667, 0.367], ["N", 0.1667, 0.6667, 0.3537], ["N", 0.3333, 1.0, 0.3537], ["N", 0.1667, 0.1667, 0.3537], ["N", 0.3333, 0.5, 0.3537], ["N", 0.5, 0.8333, 0.3537], ["N", 0.5, 0.3333, 0.3537], ["N", 0.6667, 0.6667, 0.3537], ["N", 0.8333, 1.0, 0.3537], ["N", 0.6667, 0.1667, 0.3537], ["N", 0.8333, 0.5, 0.3537], ["N", 0.0, 0.8333, 0.3537], ["N", 1.0, 0.3333, 0.3537], ["H", 0.3333, 1.0, 0.3325], ["H", 0.1667, 0.1667, 0.3325], ["H", 0.3333, 0.5, 0.3325], ["H", 0.5, 0.8333, 0.3325], ["H", 0.6667, 0.6667, 0.3325], ["H", 0.6667, 0.1667, 0.3325], ["H", 0.8333, 0.5, 0.3325], ["H", 0.0, 0.8333, 0.3325], ["H", 1.0, 0.3333, 0.3325], ["Ga", 0.9971, 0.4965, 0.0008], ["Ga", 0.1654, 0.8332, 0.9995], ["Ga", 0.9996, 0.9962, 0.9996], ["Ga", 0.168, 0.3338, 0.0011], ["Ga", 0.3367, 0.6672, 0.0001], ["Ga", 0.3342, 0.1636, 0.0014], ["Ga", 0.5005, 0.4951, 0.0004], ["Ga", 0.6678, 0.8339, 0.0009], ["Ga", 0.4983, 0.9976, 0.0017], ["Ga", 0.6661, 0.3326, 0.999], ["Ga", 0.8356, 0.6645, 0.997], ["Ga", 0.8351, 0.1627, 0.0008], ["N", 0.1674, 0.665, 0.012], ["N", 0.3329, 0.9983, 0.0146], ["N", 0.1689, 0.1667, 0.0128], ["N", 0.3361, 0.5005, 0.0135], ["N", 0.5001, 0.8326, 0.014], ["N", 0.5008, 0.3302, 0.0137], ["N", 0.6673, 0.6644, 0.0118], ["N", 0.8338, 0.9977, 0.0145], ["N", 0.6672, 0.1661, 0.0122], ["N", 0.8311, 0.4969, 0.0133], ["N", 0.9989, 0.8289, 0.0131], ["N", 0.0008, 0.3317, 0.014], ["Ga", 0.1668, 0.6668, 0.0533], ["Ga", 0.3328, 0.9995, 0.0545], ["Ga", 0.1666, 0.1663, 0.0537], ["Ga", 0.3339, 0.5003, 0.054], ["Ga", 0.5002, 0.8332, 0.0543], ["Ga", 0.5005, 0.333, 0.0541], ["Ga", 0.6677, 0.6665, 0.0531], ["Ga", 0.8337, 0.9998, 0.0543], ["Ga", 0.6671, 0.1673, 0.0535], ["Ga", 0.8327, 0.5001, 0.0536], ["Ga", 0.9993, 0.8322, 0.0533], ["Ga", 0.0, 0.3332, 0.0542], ["N", 0.0, 0.5, 0.0672], ["N", 0.1667, 0.8333, 0.0672], ["N", 0.0, 0.0, 0.0672], ["N", 0.1667, 0.3333, 0.0672], ["N", 0.3333, 0.6667, 0.0672], ["N", 0.3333, 0.1667, 0.0672], ["N", 0.5, 0.5, 0.0672], ["N", 0.6667, 0.8333, 0.0672], ["N", 0.5, 0.0, 0.0672], ["N", 0.6667, 0.3333, 0.0672], ["N", 0.8333, 0.6667, 0.0672], ["N", 0.8333, 0.1667, 0.0672], ["Ga", 0.0, 0.5, 0.1079], ["Ga", 0.1667, 0.8333, 0.1079], ["Ga", 0.0, 0.0, 0.1079], ["Ga", 0.1667, 0.3333, 0.1079], ["Ga", 0.3333, 0.6667, 0.1079], ["Ga", 0.3333, 0.1667, 0.1079], ["Ga", 0.5, 0.5, 0.1079], ["Ga", 0.6667, 0.8333, 0.1079], ["Ga", 0.5, 0.0, 0.1079], ["Ga", 0.6667, 0.3333, 0.1079], ["Ga", 0.8333, 0.6667, 0.1079], ["Ga", 0.8333, 0.1667, 0.1079], ["N", 0.1667, 0.6667, 0.1212], ["N", 0.3333, 1.0, 0.1212], ["N", 0.1667, 0.1667, 0.1212], ["N", 0.3333, 0.5, 0.1212], ["N", 0.5, 0.8333, 0.1212], ["N", 0.5, 0.3333, 0.1212], ["N", 0.6667, 0.6667, 0.1212], ["N", 0.8333, 1.0, 0.1212], ["N", 0.6667, 0.1667, 0.1212], ["N", 0.8333, 0.5, 0.1212], ["N", 0.0, 0.8333, 0.1212], ["N", 1.0, 0.3333, 0.1212], ["Ga", 0.1667, 0.6667, 0.1618], ["Ga", 0.3333, 1.0, 0.1618], ["Ga", 0.1667, 0.1667, 0.1618], ["Ga", 0.3333, 0.5, 0.1618], ["Ga", 0.5, 0.8333, 0.1618], ["Ga", 0.5, 0.3333, 0.1618], ["Ga", 0.6667, 0.6667, 0.1618], ["Ga", 0.8333, 1.0, 0.1618], ["Ga", 0.6667, 0.1667, 0.1618], ["Ga", 0.8333, 0.5, 0.1618], ["Ga", 0.0, 0.8333, 0.1618], ["Ga", 1.0, 0.3333, 0.1618], ["N", 0.0, 0.5, 0.1751], ["N", 0.1667, 0.8333, 0.1751], ["N", 0.0, 0.0, 0.1751], ["N", 0.1667, 0.3333, 0.1751], ["N", 0.3333, 0.6667, 0.1751], ["N", 0.3333, 0.1667, 0.1751], ["N", 0.5, 0.5, 0.1751], ["N", 0.6667, 0.8333, 0.1751], ["N", 0.5, 0.0, 0.1751], ["N", 0.6667, 0.3333, 0.1751], ["N", 0.8333, 0.6667, 0.1751], ["N", 0.8333, 0.1667, 0.1751], ["Ga", 0.0, 0.5, 0.2158], ["Ga", 0.1667, 0.8333, 0.2158], ["Ga", 0.0, 0.0, 0.2158], ["Ga", 0.1667, 0.3333, 0.2158], ["Ga", 0.3333, 0.6667, 0.2158], ["Ga", 0.3333, 0.1667, 0.2158], ["Ga", 0.5, 0.5, 0.2158], ["Ga", 0.6667, 0.8333, 0.2158], ["Ga", 0.5, 0.0, 0.2158], ["Ga", 0.6667, 0.3333, 0.2158], ["Ga", 0.8333, 0.6667, 0.2158], ["Ga", 0.8333, 0.1667, 0.2158], ["N", 0.1667, 0.6667, 0.2291], ["N", 0.3333, 1.0, 0.2291], ["N", 0.1667, 0.1667, 0.2291], ["N", 0.3333, 0.5, 0.2291], ["N", 0.5, 0.8333, 0.2291], ["N", 0.5, 0.3333, 0.2291], ["N", 0.6667, 0.6667, 0.2291], ["N", 0.8333, 1.0, 0.2291], ["N", 0.6667, 0.1667, 0.2291], ["N", 0.8333, 0.5, 0.2291], ["N", 0.0, 0.8333, 0.2291], ["N", 1.0, 0.3333, 0.2291], ["H", 0.3333, 1.0, 0.2503], ["H", 0.1667, 0.1667, 0.2503], ["H", 0.3333, 0.5, 0.2503], ["H", 0.5, 0.8333, 0.2503], ["H", 0.6667, 0.6667, 0.2503], ["H", 0.6667, 0.1667, 0.2503], ["H", 0.8333, 0.5, 0.2503], ["H", 0.0, 0.8333, 0.2503], ["H", 1.0, 0.3333, 0.2503], ["O", 0.6441, 0.7172, 0.7701], ["Ga", 0.4867, 0.7026, 0.8565], ["O", 0.2284, 0.999, 0.7252], ["O", 0.3475, 0.0072, 0.9173], ["O", 0.1705, 0.3697, 0.9627], ["O", 0.8436, 0.5447, 0.6666], ["O", 0.3787, 0.5155, 0.9112], ["Ga", 0.0097, 0.8511, 0.6375], ["O", 0.8004, 0.13, 0.757], ["O", 0.4907, 0.0886, 0.8572], ["Ga", 0.9979, 0.326, 0.9478], ["Ga", 0.8481, 0.9929, 0.9465], ["Ga", 0.3387, 0.5014, 0.9463], ["O", 0.2976, 0.4631, 0.7883], ["O", 0.9412, 0.522, 0.7143], ["O", 0.8251, 0.1458, 0.6202], ["Ga", 0.6354, 0.0966, 0.6544], ["O", 0.9643, 0.615, 0.8164], ["O", 0.5251, 0.891, 0.9095], ["O", 0.0403, 0.2454, 0.7911], ["Ga", 0.9373, 0.1258, 0.7338], ["Ga", 0.1722, 0.1555, 0.6441], ["Ga", 0.8427, 0.997, 0.6406], ["Ga", 0.8152, 0.6137, 0.6996], ["O", 0.0016, 0.999, 0.6177], ["O", 0.6694, 0.6615, 0.6878], ["O", 0.2767, 0.8798, 0.8103], ["Ga", 0.4037, 0.1169, 0.8874], ["O", 0.0017, 0.2941, 0.7138], ["Ga", 0.6271, 0.2253, 0.8347], ["O", 0.3085, 0.1395, 0.6224], ["O", 0.2892, 0.8402, 0.675], ["O", 0.6894, 0.3931, 0.6209], ["O", 0.3457, 0.674, 0.6219], ["O", 0.5013, 0.0147, 0.6232], ["O", 0.966, 0.4633, 0.9628], ["Ga", 0.3191, 0.0474, 0.8292], ["Ga", 0.1647, 0.4627, 0.8578], ["Ga", 0.3727, 0.0035, 0.7029], ["O", 0.8262, 0.4306, 0.9096], ["Ga", 0.6963, 0.8438, 0.6938], ["Ga", 0.2982, 0.4771, 0.6393], ["Ga", 0.8012, 0.801, 0.7899], ["O", 0.5308, 0.5496, 0.8601], ["O", 0.7506, 0.1876, 0.8837], ["O", 0.0692, 0.4725, 0.7676], ["Si", 0.8806, 0.3369, 0.8935], ["Ga", 0.2878, 0.2032, 0.7266], ["O", 0.4667, 0.9739, 0.9628], ["Ga", 0.8171, 0.1262, 0.7956], ["Ga", 0.0623, 0.872, 0.7445], ["O", 0.3898, 0.7326, 0.771], ["Ga", 0.1645, 0.3303, 0.6913], ["O", 0.0267, 0.0471, 0.7542], ["O", 0.6542, 0.3439, 0.9595], ["O", 0.1395, 0.4693, 0.6678], ["O", 0.0056, 0.1643, 0.6571], ["O", 0.5877, 0.2721, 0.7602], ["Ga", 0.4151, 0.7815, 0.7352], ["Ga", 0.1333, 0.1463, 0.7838], ["Ga", 0.3302, 0.9846, 0.6432], ["O", 0.1299, 0.1545, 0.7057], ["O", 0.6977, 0.2419, 0.7186], ["O", 0.6515, 0.8735, 0.8625], ["O", 0.8236, 0.9704, 0.8061], ["O", 0.0013, 0.3279, 0.9111], ["Ga", 0.4761, 0.3118, 0.7849], ["O", 0.8354, 0.6414, 0.9599], ["Ga", 0.0874, 0.5848, 0.7388], ["O", 0.1009, 0.4599, 0.8214], ["O", 0.3759, 0.6725, 0.9615], ["O", 0.477, 0.0909, 0.6707], ["Ga", 0.256, 0.6612, 0.6783], ["O", 0.7953, 0.2529, 0.8182], ["Ga", 0.6193, 0.1076, 0.7538], ["O", 0.5383, 0.749, 0.7165], ["O", 0.4777, 0.9715, 0.7305], ["Ga", 0.5111, 0.8427, 0.9444], ["Ga", 0.9144, 0.4468, 0.8302], ["Ga", 0.1351, 0.1389, 0.8524], ["O", 0.7731, 0.7325, 0.8278], ["O", 0.4152, 0.6303, 0.6687], ["O", 0.3078, 0.6284, 0.8668], ["O", 0.6896, 0.8399, 0.6187], ["O", 0.3643, 0.1485, 0.9623], ["O", 0.1264, 0.7483, 0.7573], ["Ga", 0.0874, 0.7505, 0.7952], ["Ga", 0.4358, 0.8581, 0.7998], ["O", 0.4797, 0.5373, 0.6219], ["Ga", 0.3974, 0.417, 0.8843], ["O", 0.5872, 0.03, 0.7902], ["O", 0.5441, 0.4822, 0.8017], ["O", 0.8114, 0.2629, 0.6655], ["O", 0.452, 0.2961, 0.9043], ["Ga", 0.6939, 0.0011, 0.8928], ["O", 0.4825, 0.7376, 0.8187], ["O", 0.1946, 0.8672, 0.9624], ["O", 0.8591, 0.1621, 0.9628], ["O", 0.2545, 0.0756, 0.8642], ["O", 0.2501, 0.6528, 0.7172], ["O", 0.9546, 0.7944, 0.7124], ["O", 0.8814, 0.8697, 0.6619], ["O", 0.9547, 0.4699, 0.6227], ["O", 0.977, 0.4248, 0.866], ["O", 0.6724, 0.4799, 0.7216], ["Ga", 0.8718, 0.3427, 0.7008], ["O", 0.4533, 0.2244, 0.7131], ["O", 0.9549, 0.0493, 0.8589], ["O", 0.1796, 0.0973, 0.8164], ["O", 0.7209, 0.4185, 0.8417], ["O", 0.1679, 0.8479, 0.6221], ["O", 0.2799, 0.3282, 0.6611], ["O", 0.9787, 0.8298, 0.7811], ["O", 0.6694, 0.8672, 0.9631], ["Ga", 0.4757, 0.6204, 0.7884], ["Si", 0.1366, 0.4204, 0.7907], ["Ga", 0.6551, 0.5407, 0.8337], ["O", 0.9925, 0.9932, 0.9628], ["Ga", 0.0087, 0.9659, 0.692], ["Ga", 0.486, 0.5692, 0.7011], ["Ga", 0.8084, 0.9054, 0.8431], ["O", 0.1498, 0.9934, 0.6639], ["O", 0.8551, 0.9796, 0.7092], ["Ga", 0.9719, 0.3089, 0.6411], ["Ga", 0.8307, 0.4919, 0.9444], ["O", 0.2262, 0.3285, 0.8634], ["O", 0.1406, 0.3612, 0.6175], ["Si", 0.6072, 0.3174, 0.7267], ["Si", 0.3348, 0.9925, 0.9498], ["O", 0.4592, 0.4461, 0.9624], ["O", 0.4731, 0.1985, 0.8128], ["O", 0.3085, 0.2331, 0.7652], ["O", 0.67, 0.946, 0.6642], ["Ga", 0.4902, 0.3175, 0.943], ["O", 0.8316, 0.9933, 0.9107], ["Ga", 0.5254, 0.7215, 0.6361], ["O", 0.8804, 0.6693, 0.6194], ["O", 0.3339, 0.4135, 0.7145], ["Si", 0.8348, 0.5124, 0.6342]]}, "definitions": "The barrier for holes is the channel's valence edge less the insulator's, and that for electrons is the insulator's conduction edge less the channel's. By our own rule, the glass's valence edge passes over one filled level for every 20 anions, which in oxides usually puts it 0.2 to 0.7 eV under the highest, and with nitrogen can put it further. Its conduction edge passes over up to as many empty levels that are spread over fewer than ten atoms.", "run_times": ["r²SCAN and HSE06 on the channel's crystal (4 atoms): 11 s on 16 vCPUs (Intel Xeon).", "melt, quench and vibrations of the glass with PET-MAD, 6 runs (125 atoms): 2,671 to 3,158 s each on 4 vCPUs (AMD EPYC).", "r²SCAN relaxation of the glass in the DFT code, 6 runs (125 atoms): 157 to 601 s each on 16 vCPUs (AMD EPYC, Intel Xeon).", "levels of the glass in the DFT code, once with HSE06 and twice with dielectric-dependent PBE0, 6 runs (125 atoms): 372 to 672 s each on 16 vCPUs (AMD EPYC).", "melt and quench of the insulator on the channel with PET-MAD, 10 runs (307 atoms): 683 to 2,522 s each on 16 vCPUs (AMD EPYC, Intel Xeon).", "r²SCAN relaxation of the stack in the DFT code, 10 runs (397 atoms): 315 to 1,356 s each on 16 vCPUs (AMD EPYC, Intel Xeon)."]}